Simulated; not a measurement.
{"material": "amorphous Nb₆₃La₃₇ oxide", "family": "optical oxide films and glasses", "design": {"base": "La", "second": "Nb", "second_percent": 63, "third": null, "third_percent": 0, "fourth": null, "fourth_percent": 0}, "nominal_atomic_percent": {"La": 11.82, "Nb": 20.13, "O": 68.05}, "method": "One cell of this glass, which learned potentials quenched from the melt and DFT then relaxed. One cell's values scatter about the glass's. Springs kept the hot anions from pairing. So fast a quench leaves more disorder than a real glass has, and the composition may really crystallise or unmix. VASP then calculated the cells in r²SCAN+rVV10 at one k-point, without spin. A cell counts as relaxed if no force is over 0.15 eV/Å. A learned potential proposes how the ions follow a strain or a field, and directions in which it slides are pinned. That can leave one cell's modulus a fifth too high. The moduli are Voigt's averages, an upper bound. Neighbours are counted within 1.32 times the cation's usual distance to its three nearest anions, and their means are over the cations. The mean bond length averages each kind of bond's median. The formation energy is from the elements' crystals and molecules, whose runs had their own cutoff and k-meshes, with no correction. The electrons' responses are plain r²SCAN's. The spectrum is of independent electrons on a finer mesh, with the empty bands raised by HSE06's shift. Tauc's line is fitted where α is 30,000 to 200,000 per cm, and no gap is given where it ends well below the cells' lowest transitions. The index is at 633 nm, from ε∞ in a finite field, with that spectrum's dispersion.", "check_against_measurements": {"summary": "Against measurements on dense films and bulk glasses of oxides and oxynitrides, this method's mean error, and its root-mean-square error in a change, were: density 1% low and 5% (45 cases); Young's modulus 18% low and 21% (29 cases); index 1% high and 3% (34 cases); dielectric constant κ 3% low and 37% (76 cases); Tauc gap 13% low and 23% (31 cases, and 1 with no value). Over amorphous materials of all sorts, they were 1% high and 2% for 50 bond lengths, and 1% high and 13% for 53 coordination numbers. No formation energy or thermal conductivity was compared.", "properties": {"density": {"bar": "met", "least_change_taken_as_resolved": "12%"}, "Young's modulus": {"bar": "missed, with an error in a change of 21% (23% among films), against a bar of 11% and 64% for predicting no change", "least_change_taken_as_resolved": "26%"}, "refractive index": {"bar": "missed, with an error in a change of 4.1% among films, against a bar of 3.5% and 19% for predicting no change", "least_change_taken_as_resolved": "7%"}, "dielectric constant κ": {"bar": "missed, with an error in a change of 37% (45% among films), against a bar of 15% and 90% for predicting no change", "least_change_taken_as_resolved": "57%"}, "Tauc gap": {"bar": "missed, with an error in a change of 23%, against a bar of 9% and 39% for predicting no change", "least_change_taken_as_resolved": "26%"}, "mean bond length": {"bar": "missed, with an error in a change of 2.7% among films, against a bar of 2% and 22% for predicting no change", "least_change_taken_as_resolved": "4%"}, "mean coordination number": {"bar": "missed, with an error in a change of 13% (15% among films), against a bar of 10% and 69% for predicting no change", "least_change_taken_as_resolved": "17%"}}}, "known_limit": "In the comparison with measurements, five of nine films with much La or Zr had a calculated κ of 1.6 to 1.8 times the measured one, though two of LaLuO₃ had a third too little. So a rise in κ that comes from adding either may not be real.", "atoms_in_the_cell": {"La": 12, "Nb": 20, "O": 68}, "density_g_per_cm3": 5.542, "youngs_modulus_gpa": 90.958, "mean_coordination": 6.469, "mean_bond_length_angstrom": 2.205, "formation_energy_ev_per_atom": -3.247, "static_dielectric_constant": 26.035, "refractive_index": 2.189, "tauc_gap_ev": 4.239, "bulk_modulus_gpa": 95.396, "shear_modulus_gpa": 33.912, "electronic_dielectric_constant": 4.584, "hse06_gap_between_levels_at_gamma_ev": 4.059, "failures": [], "structure_from_the_learned_potential": {"cubic_cell_side_angstrom": 11.221, "positions_angstrom": {"La": [[5.521, 4.086, 7.261], [9.965, 2.843, 4.09], [6.396, 5.797, 10.809], [0.238, 7.863, 8.729], [2.312, 10.713, 10.394], [0.154, 7.528, 2.007], [7.587, 6.572, 3.067], [6.319, 9.51, 0.409], [4.524, 0.717, 3.915], [10.727, 0.323, 6.978], [2.837, 6.017, 5.48], [8.751, 10.494, 3.527]], "Nb": [[8.175, 2.618, 9.451], [5.113, 4.146, 3.236], [5.499, 8.894, 4.812], [10.189, 6.41, 5.003], [7.037, 1.074, 6.282], [2.441, 2.483, 7.504], [8.547, 6.315, 7.515], [0.477, 2.404, 10.837], [4.525, 2.843, 10.621], [10.161, 5.08, 11.022], [7.094, 1.793, 1.679], [2.299, 5.829, 10.999], [7.441, 9.545, 7.85], [0.981, 10.397, 3.868], [2.7, 9.838, 7.006], [9.278, 10.84, 10.588], [3.122, 8.843, 1.881], [11.075, 4.352, 7.973], [2.155, 3.654, 2.34], [4.063, 7.476, 8.739]], "O": [[8.457, 7.948, 8.427], [9.834, 4.742, 6.608], [7.636, 2.683, 7.666], [6.195, 8.735, 6.7], [1.69, 2.211, 0.991], [9.136, 0.883, 8.985], [2.382, 0.05, 3.096], [1.096, 9.978, 5.757], [0.936, 4.416, 10.126], [8.787, 10.138, 6.756], [10.833, 0.778, 11.111], [3.299, 4.961, 3.331], [4.604, 9.502, 3.066], [8.033, 6.525, 5.778], [8.757, 1.56, 2.555], [1.519, 1.782, 9.344], [1.179, 10.194, 8.29], [10.161, 3.157, 9.357], [0.682, 6.166, 4.409], [10.392, 9.52, 10.068], [7.096, 8.732, 3.811], [0.999, 3.203, 3.625], [4.06, 5.855, 10.0], [9.678, 7.729, 3.793], [3.762, 9.586, 8.597], [3.128, 3.647, 6.251], [10.022, 5.782, 9.001], [5.815, 3.025, 0.838], [0.504, 2.703, 7.06], [6.144, 3.245, 9.598], [5.567, 4.771, 4.871], [5.906, 5.309, 2.057], [6.418, 2.647, 3.312], [1.907, 8.571, 3.45], [3.803, 2.634, 2.792], [3.331, 4.099, 0.316], [8.788, 1.464, 5.622], [8.59, 10.318, 1.043], [10.496, 3.508, 0.778], [10.836, 9.797, 2.74], [1.359, 5.19, 1.483], [7.126, 5.505, 8.337], [10.399, 7.274, 6.7], [2.358, 7.49, 9.756], [6.975, 7.482, 0.975], [6.206, 0.256, 2.018], [4.019, 9.703, 0.431], [4.739, 7.3, 4.662], [1.289, 5.366, 7.59], [7.819, 1.534, 11.046], [0.364, 6.68, 10.95], [1.561, 9.363, 0.952], [2.738, 0.8, 6.907], [9.469, 6.107, 1.145], [4.026, 10.074, 5.604], [5.663, 7.893, 9.581], [4.42, 6.259, 7.386], [4.118, 1.12, 10.748], [2.506, 7.971, 7.052], [3.761, 3.097, 8.749], [7.637, 10.033, 9.763], [3.046, 7.084, 1.187], [8.346, 4.354, 10.558], [5.549, 2.084, 5.905], [6.596, 11.052, 4.897], [9.302, 5.039, 3.939], [6.509, 0.057, 7.76], [10.907, 0.497, 4.512]]}}, "structure_relaxed_by_dft": {"cubic_cell_side_angstrom": 11.139, "positions_angstrom": {"La": [[5.547, 3.889, 7.131], [9.982, 2.954, 4.561], [6.559, 6.02, 10.591], [0.098, 7.824, 8.748], [2.684, 10.708, 10.023], [10.709, 8.392, 1.394], [7.634, 6.448, 2.985], [6.234, 9.617, 1.104], [4.397, 0.894, 4.182], [10.549, 0.215, 7.152], [2.926, 5.64, 5.308], [8.624, 10.633, 3.772]], "Nb": [[8.104, 2.613, 9.485], [5.08, 4.252, 2.827], [5.383, 8.796, 4.711], [10.404, 6.742, 4.75], [6.982, 0.728, 6.53], [2.399, 2.406, 7.39], [8.601, 6.185, 7.276], [0.42, 2.242, 10.814], [4.576, 2.87, 10.587], [10.213, 5.078, 11.068], [7.404, 2.158, 1.878], [2.282, 5.742, 10.912], [6.995, 9.188, 8.071], [0.92, 10.522, 3.889], [2.526, 9.56, 6.804], [8.984, 10.71, 10.598], [3.003, 8.757, 1.683], [11.033, 4.143, 8.021], [2.074, 3.589, 2.333], [3.988, 7.249, 8.504]], "O": [[8.448, 7.806, 8.306], [9.71, 4.476, 6.679], [7.492, 2.457, 7.722], [6.012, 8.515, 6.523], [1.622, 2.09, 1.084], [8.855, 0.744, 9.017], [2.228, 0.547, 3.483], [0.922, 9.661, 5.692], [0.855, 4.334, 10.019], [8.327, 10.094, 6.969], [10.67, 0.652, 10.975], [3.249, 5.018, 3.001], [4.406, 9.55, 2.847], [8.117, 6.564, 5.56], [8.977, 1.695, 2.772], [1.518, 1.739, 9.322], [1.098, 9.939, 8.256], [10.092, 2.876, 9.208], [0.996, 6.505, 4.353], [10.098, 9.259, 10.291], [6.889, 8.704, 3.53], [1.042, 3.367, 3.796], [4.176, 5.87, 9.977], [9.687, 8.094, 3.639], [3.696, 9.301, 8.377], [3.24, 3.176, 5.956], [10.043, 5.647, 8.945], [5.76, 3.158, 1.01], [0.393, 2.43, 6.943], [6.165, 3.347, 9.636], [5.338, 4.569, 4.628], [5.67, 5.693, 1.823], [7.171, 3.673, 3.007], [1.656, 8.826, 3.084], [3.866, 2.658, 2.712], [3.259, 4.031, 0.266], [8.596, 1.272, 5.679], [8.549, 10.316, 1.255], [10.305, 3.363, 0.723], [10.745, 10.41, 2.59], [1.157, 4.942, 1.325], [7.182, 5.346, 8.066], [10.502, 7.044, 6.644], [2.247, 7.121, 9.45], [7.195, 7.613, 0.914], [6.407, 0.754, 2.524], [4.12, 9.306, 0.209], [4.573, 7.23, 4.458], [1.579, 4.626, 7.469], [7.819, 1.588, 11.136], [0.352, 6.701, 10.911], [1.626, 9.518, 0.603], [2.65, 0.606, 7.03], [9.404, 6.121, 1.195], [3.812, 9.907, 5.42], [5.756, 7.794, 9.082], [4.398, 5.978, 7.233], [4.343, 1.108, 10.814], [2.505, 7.682, 6.893], [3.788, 2.946, 8.646], [7.379, 9.826, 9.965], [2.873, 6.951, 1.12], [8.385, 4.36, 10.45], [5.635, 1.886, 5.937], [6.418, 10.778, 5.041], [9.675, 5.238, 3.922], [6.109, 10.916, 7.958], [10.783, 0.531, 4.834]]}}, "run_times": ["melt and quench on the learned potential PET-MAD-S 1.6 (with VASP's single points, to correct its pressure), 6 runs (100 to 101 atoms): 5,228 to 6,648 s each on 4 vCPUs (AMD EPYC).", "r²SCAN+rVV10 relaxation in VASP, 6 runs (100 to 101 atoms): 658 to 4,315 s each on 16 vCPUs (AMD EPYC, Intel Xeon).", "r²SCAN response to a field in VASP, 4 runs (100 atoms): 2,566 to 4,754 s each on 16 vCPUs (AMD EPYC, Intel Xeon).", "r²SCAN+rVV10 force constants in VASP, 4 runs (100 atoms): 746 to 1,224 s each on 16 vCPUs (AMD EPYC, Intel Xeon).", "r²SCAN+rVV10 elastic constants in VASP, 6 runs (100 to 101 atoms): 1,189 to 2,476 s each on 16 vCPUs (AMD EPYC, Intel Xeon).", "HSE06 levels in VASP, 4 runs (100 atoms): 353 to 667 s each on 16 vCPUs (AMD EPYC, Intel Xeon).", "r²SCAN optical spectrum in VASP, 4 runs (100 atoms): 784 to 1,145 s each on 16 vCPUs (AMD EPYC, Intel Xeon).", "r²SCAN response to a field in VASP (again, by damped steps, as the Born charges had missed their sum rule) (100 atoms): 6,274 s on 16 vCPUs (AMD EPYC)."]}